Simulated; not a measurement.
{"formula": "CaLa3Fe4O12", "space_group": "Pm", "property": "magnetic moments under pressure", "method": {"name": "r²SCAN+U (U = 2.5 eV on Fe), from cells of slightly less and more volume with the shape and atoms relaxed, at 0 K", "program": "dft", "known_error": "In our tests of r²SCAN on three strongly magnetic metals, the net moment's fall with pressure was within 12% of the measured one in two of them, but three times too small in YFe₂, and in 29 crystals whose d ln m/d ln V was 1 or more, another meta-GGA found no magnetic order in half, and typically differed by a factor of two in the rest."}, "notes": ["The remaining notes are on the crystal's structure and ground state.", "r²SCAN+U can choose the wrong magnetic order, or give one to a crystal that really has none."], "caution": "The crystal's structure or ground state is in some doubt; see the notes after the results.", "structure": {"cell": {"a": 5.494, "b": 7.836, "c": 5.514, "beta": 89.35}, "sites": [["Ca", "1a", 0.0026, 0, -0.0059], ["La", "1a", 0.487, 0, 0.5024], ["La", "1b", 0.4968, 0.5, 0.5621], ["La", "1b", 0.986, 0.5, 0.0605], ["Fe", "2c", 0.4921, 0.2444, 0.0316], ["Fe", "2c", 0.9921, 0.2453, 0.5317], ["O", "1a", 0.5747, 0, 0.0446], ["O", "1a", 0.9208, 0, 0.5572], ["O", "1b", 0.0609, 0.5, 0.5179], ["O", "1b", 0.4218, 0.5, 0.0262], ["O", "2c", 0.2086, 0.2072, 0.2475], ["O", "2c", 0.2768, 0.216, 0.7473], ["O", "2c", 0.7095, 0.2881, 0.3153], ["O", "2c", 0.7706, 0.2912, 0.8115]], "relaxed_in": "r²SCAN+U (U = 2.5 eV on Fe)", "starting_structure": "a calculated one from the Materials Project"}, "values": {"log_moment_slope_with_log_volume": 0.15, "hydrostatic_bulk_modulus_GPa": 173}, "ground_state": {"method": "r²SCAN+U", "program": "dft", "energy_above_hull_meV_per_atom": 10, "magnetic_order": "antiferromagnetic"}, "notes_on_the_results": {"notes": ["With 2% less and more volume (steps of 0.02 in ln V), and the shape and atoms relaxed, in the same magnetic order, the pressure changes by +3.61 and −3.30 GPa, which is a bulk modulus of 173 GPa. Each 1% of volume changes a by 0.26%, b by 0.34% and c by 0.41%, and the angles too.", "The integral of the spin density's size, which is 0.87 μB per atom, changes by −0.30% when squeezed and by +0.30% when stretched, so d ln m/d ln V is 0.15.", "The remaining notes are on the crystal's structure and ground state.", "The ground state's Fermi level lies about 0.4 eV below a gap of about 1.6 eV, with 2 holes between them for every 40 atoms. A functional without exact exchange, or a high symmetry, can spread out a carrier that the real crystal traps.", "The crystal comes out as a metal with its U, which suits insulators: a U favours moments, and an order of charges or orbitals that would open a gap can be missed."]}, "run_times": {"this_property": ["r²SCAN+U relaxation in a fixed cell, 7 runs (40 atoms, 200 k-points, spin-polarised): from 2.3 min (2 steps) to 5.4 min (4 steps) on 16 vCPUs, summing to 30 min."]}}